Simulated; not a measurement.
{"formula": "C7H5N", "space_group": "C2/c", "property": "effective masses", "method": {"name": "r²SCAN+rVV10 without spin–orbit coupling or phonons, as the bare bands' conductivity masses, averaged over each edge's carriers at 300 K", "program": "The DFT code and BoltzTraP2 26.3.1", "known_error": "We have no test on crystals of molecules, whose masses depend strongly on the functional, and whose real carriers often hop as small polarons."}, "notes": ["A carrier's mass is the harmonic mean over directions.", "The distance to the next band is the least at one k-point, among the states within 0.1 eV of the edge.", "Coordinates of k are in the reciprocal axes of the conventional cell.", "The remaining notes are on the crystal's structure and ground state.", "In a crystal of molecules, the gap in r²SCAN+rVV10 was typically 35 to 45% narrower than by G₀W₀ in our tests."], "structure": {"cell": {"a": 9.598, "b": 8.637, "c": 7.069, "beta": 118.33}, "sites": [["C", "4e", 0, 0.0679, 0.25], ["C", "4e", 0, 0.2079, 0.25], ["C", "4e", 0, 0.3721, 0.25], ["C", "8f", 0.1305, 0.3836, 0.7934], ["C", "8f", 0.1369, 0.4563, 0.2949], ["H", "4e", 0, 0.9426, 0.25], ["H", "8f", 0.2368, 0.3178, 0.8299], ["H", "8f", 0.2472, 0.3983, 0.3337], ["N", "4e", 0, 0.6975, 0.25]], "relaxed_in": "r²SCAN+rVV10", "starting_structure": "a measured one from the Crystallography Open Database"}, "values": {"electron_mass_mₑ": 2.9, "electron_masses_by_direction_mₑ": {"along b": 2.3, "at 21° from the normal to the ab plane": 2.4, "at 4° from [10−1]": 5.0}, "electron_density_of_states_mass_mₑ": 5.4, "effective_density_of_conduction_states_at_300_K_per_cm3": 3.1e+20, "conduction_bottom_at": "near k = (0, 0.1, 0)", "distance_to_the_next_conduction_band_eV": 0.26, "hole_mass_mₑ": 2.7, "hole_masses_by_direction_mₑ": {"at 12° from the normal to the ab plane": 2.0, "along b": 2.0, "at 12° from a": 8.4}, "hole_density_of_states_mass_mₑ": 4.0, "effective_density_of_valence_states_at_300_K_per_cm3": 2e+20, "valence_top_at": "near k = (0.77, 0, 0.07)", "distance_to_the_next_valence_band_eV": 0.13}, "ground_state": {"method": "r²SCAN+rVV10", "program": "dft", "energy_above_hull_meV_per_atom": 366, "magnetic_order": "none"}, "notes_on_the_results": {"notes": ["The remaining notes are on the crystal's structure and ground state.", "Its volume ends 9% smaller than in the measured structure from which it began. The calculation leaves out thermal and zero-point expansion."]}, "run_times": {"this_property": ["r²SCAN+rVV10 single point with band energies, 5 runs (26 atoms, 36 k-points): from 4 s (bands at 72 k-points) to 17 s (bands at 320 k-points) on 16 vCPUs, summing to 51 s.", "r²SCAN+rVV10 single point with band energies (26 atoms, 36 k-points, bands at 2 k-points): 13 s on 4 vCPUs (Intel Xeon).", "BoltzTraP2, band interpolation and Boltzmann transport (26 atoms, 7 bands, 591 irreducible k-points): 6 s on 4 vCPUs (Intel Xeon).", "Together these used 15 vCPU-minutes."]}}